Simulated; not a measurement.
{"formula": "Sc5RuZn4", "space_group": "P4/mmm", "property": "relaxed structure and formation energy", "method": {"name": "r²SCAN", "program": "dft", "known_error": "On alloys and other crystals with few anions or none in our tests, it missed measured formation enthalpies by 0.05 eV per atom and volumes by 1.5% on average. Its competing phases and elements may have used any of our builds. Put on one zero, their energies agreed within 0.13 meV per atom in nine of ten, but about one magnetic run in fifty ended in another state."}, "notes": ["A learned potential took the relaxation's first steps, and DFT finished it. No distortion of lower symmetry was looked for, except any that an order of spins or orbitals brings, so the crystal may be unstable against one.", "The hull is built from a list of measured and predicted phases of these elements, in the same method. Most of those were relaxed by a learned potential and then loosely by DFT, which in a few left the potential's cell as it was.", "In our tests the cohesive energies of 22 transition metals missed by 0.4 eV per atom on average, and a compound carries its elements' errors in proportion.", "The states at the Fermi level are averaged over about 0.1 eV.", "A label such as Sc1 counts that element's sites, in the structure's order.", "The formation energy is relative to hcp Sc (ferromagnetic in r²SCAN, unlike the real metal; the moments lower that metal by about 40 meV per Sc atom), hcp Ru and hcp Zn.", "Our list of phases has no other structure of this formula, so none was compared."], "structure": {"cell": {"a": 3.298, "c": 16.595}, "sites": [["Sc", "1a", 0, 0, 0], ["Sc", "2g", 0, 0, 0.2033], ["Sc", "2g", 0, 0, 0.4093], ["Ru", "1d", 0.5, 0.5, 0.5], ["Zn", "2h", 0.5, 0.5, 0.1007], ["Zn", "2h", 0.5, 0.5, 0.3051]], "relaxed_in": "r²SCAN", "before_relaxation": {"source": "a calculated one from the Open Quantum Materials Database", "space_group": "P4/mmm", "cell": {"a": 3.305, "c": 16.696}, "sites": [["Sc", "1a", 0, 0, 0], ["Sc", "2g", 0, 0, 0.2027], ["Sc", "2g", 0, 0, 0.4092], ["Ru", "1d", 0.5, 0.5, 0.5], ["Zn", "2h", 0.5, 0.5, 0.1007], ["Zn", "2h", 0.5, 0.5, 0.3039]]}}, "values": {"formation_energy_eV_per_atom": -0.471, "energy_above_hull_meV_per_atom": 3, "cohesive_energy_eV_per_atom": 3.7, "band_gap_eV": 0.0, "states_at_fermi_level_per_eV_per_atom": 0.63, "unenhanced_sommerfeld_coefficient_mJ_per_K2_per_mol_of_atoms": 1.47, "density_g_per_cm3": 5.4, "volume_Å3_per_atom": 18.05, "magnetic_order": "none", "dimensions_of_bonding": 3, "is_polar": false, "nearest_neighbours_Å": {"Sc–Ru": 2.78, "Sc–Zn": 2.87}, "neighbours": {"Sc1": "8 Zn at 2.87 Å and 6 Sc (4 at 3.30 and 2 at 3.37 Å)", "Sc2": "8 Zn (4 at 2.88 and 4 at 2.89 Å) and 6 Sc (4 at 3.30, 1 at 3.37 and 1 at 3.42 Å)", "Sc3": "4 Ru at 2.78 Å, 4 Zn at 2.90 Å and 6 Sc (1 at 3.01, 4 at 3.30 and 1 at 3.42 Å)", "Ru": "8 Sc at 2.78 Å and 2 Zn at 3.23 Å", "Zn1": "8 Sc (4 at 2.87 and 4 at 2.89 Å) and 6 Zn (4 at 3.30, 1 at 3.34 and 1 at 3.39 Å)", "Zn2": "8 Sc (4 at 2.88 and 4 at 2.90 Å), 1 Ru at 3.23 Å and 5 Zn (4 at 3.30 and 1 at 3.39 Å)"}, "shortest_distances_of_other_pairs_Å": {"Ru–Ru": 3.3}, "lowest_mixture_of_other_formulas": [{"formula": "Sc6RuZn5", "space_group": "Cmmm", "share_of_atoms": 0.9, "formation_energy_eV_per_atom": -0.465, "structure_is_from": "Alexandria"}, {"formula": "Sc2RuZn", "space_group": "P4/mmm", "share_of_atoms": 0.1, "formation_energy_eV_per_atom": -0.561, "structure_is_by_analogy": true}], "energy_above_that_mixture_meV_per_atom": 3}, "notes_on_the_results": {"notes": ["The relaxed crystal is itself among the listed phases, one from OQMD.", "No lower state came from starting with parallel or opposed spins."]}, "run_times": {"relaxation_and_ground_state": ["The learned potential PET-MAD, first guess at the structure, which DFT may not use (10 atoms): 10 s on 4 vCPUs (Intel Xeon).", "r²SCAN single point, 7 runs (10 atoms): from 12 s (256 k-points, light settings) to 21 s (256 k-points, spin-polarised, light settings) on 4 vCPUs (AMD EPYC), summing to 2.1 min.", "r²SCAN single point, 4 runs (20 atoms, 128 k-points, spin-polarised, light settings): 11 to 19 s each on 16 vCPUs (AMD EPYC), summing to 58 s.", "r²SCAN relaxation (10 atoms, 256 k-points, 4 steps): 9 s on 16 vCPUs (AMD EPYC).", "r²SCAN single point with band energies (10 atoms, 288 k-points, bands at 141 k-points): 9 s on 16 vCPUs (AMD EPYC).", "Together these used 29 vCPU-minutes."]}}